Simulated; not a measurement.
{"title": "A matched pair for the selective deposition of Mo: MoCl₅, with no inhibitor, on Mo(110) and on SnO₂", "precursor": "MoCl₅ [molybdenum pentachloride]", "co-reactant": "H₂ [hydrogen]", "series": ["Selective deposition: each precursor, with no inhibitor, on two surfaces. The first is bare Mo(110), and the second is hydroxylated rutile SnO₂(110), with 4.7 terminal OH and 4.7 bridging OH per nm²", "Selective deposition: MoCl₅ [molybdenum pentachloride], with no inhibitor, on two surfaces. The first is bare Mo(110), and the second is each member in turn"], "method": "Plane-wave PAW DFT, on periodic slabs. Learned potentials quenched any glass and proposed the poses and paths, and r²SCAN+rVV10 refined the lowest, so it gives the structures, bond lengths and charges. The other functionals' energies are single points on those structures, with hybrids only where the slab has a gap. A lower pose or path may exist, and only a few sorts of first reaction were searched.", "known_errors": "Such calculations failed our test of whether they predict a measured selectivity. A kinetic rule, which we fixed beforehand, turned their energies into a call of growth on one surface, on the other, or with no selectivity. It was right for 22 of 50 published cases (44%), where always saying “no selectivity” is right for 25. Of the 25 selective cases it got 6 and had 3 backwards, and it called 9 of the other 25 selective. Where all the functionals agreed it was right for 19 of 38. On 24 further cases it got 11, as does that same guess. This tests the slabs, the energies and that rule together, and says nothing of any one energy's accuracy. The simpler comparisons of rates that are given here weren't tested themselves, and neither they nor the methods' agreement should be read as a forecast of whether or where a film grows. Each surface is one small, ideal patch, which is taken to stay as it is. A rate is that of the most reactive site that was found, however scarce, so a face with few such sites can seem as reactive as one with many. Steps, grain boundaries, dirt, later reactions, the precursor's decomposition in the gas and the growth of nuclei are left out, so a ratio of first steps' rates isn't a film's selectivity. This method's transition states missed our check against measurements: r²SCAN+rVV10 put 18 of 19, mostly of small molecules on silicon and metals, lower against the gas than experiments do, and was off by 0.38 eV on average (76% of their mean size, or 3.7 decades in a rate at 250 °C), and rev-vdW-DF2 by 0.30 eV (59%). A second check judged r²SCAN+rVV10's mean errors by pass marks that we fixed beforehand. Its measurements are mostly of small molecules, and its desorptions mostly of weakly bound ones, near 200 K. The 55 free-energy barriers to desorption from metals were 22% off, mostly too high, which passes, but is no better than guessing one value for all (rev-vdW-DF2 was 30% off, mostly too low, and misses). Without Au and Ag r²SCAN+rVV10's error is 32%, which would miss. The 31 on bare oxides and graphite were 18% off, which passes (rev-vdW-DF2 was 29% off, and misses). The 20 prefactors of desorption were 1.5 decades off, mostly too high, which only just passes, but is no better than guessing one value for all. The 16 free-energy barriers to a first reaction on metals were 26% off, mostly too low, which misses (rev-vdW-DF2 was 26% off, mostly too low, and misses). The 14 free-energy barriers to a layer's decomposition on metals were 51% off, mostly too high, which misses, and is no better than guessing one value for all (rev-vdW-DF2 was 50% off, and misses). The worst was four times too high, in a perfect layer that left its fragments no free site, and 3 more layers gave no value. The 10 chances that a precursor reacts at a collision were 4.2 decades off, too high in 8, which misses, and is no better than guessing one value for all (rev-vdW-DF2 was 4.0 decades off, too high in 8, and misses). About half of those references are our estimates from the dose that saturates a face, whereas the calculation is for its best site. The 12 chances that H₂ or CH₄ reacts at a collision with a metal were 1.6 decades off, too high in 12, which passes (rev-vdW-DF2 was 1.0 decades off, too high in 10, and passes). The 43 full layers' densities were 27% off, which misses. On metals the outcome was right for 42 of 43 molecules that react on heating, and 18 of 27 that leave whole, which misses. Another 5 of its slowest cases hadn't ended. No rate was checked for a precursor of Mo, Ru or Hf, on a native oxide, or for any precursor on a layer.", "definitions": "Energies are electronic ones, in eV, with no zero-point term. A binding energy, a top and a reaction energy count from the surface and the molecule apart, and are negative where they lie lower. A reaction's top is its highest saddle, or what stands in for one, and its products may lie higher still. Its barrier is that top above the whole molecule's bound state, as it's given. No barrier was searched between that state and the gas or a path's start, so the desorption barrier is taken as the binding's size. A reaction's values are those of the site where its path was followed, and its product may lie lower at another. A table of the fastest reaction's rates takes each method's own fastest at each temperature. A star marks what is bound to the surface, and ·H a molecule or ligand that has taken up a hydrogen.", "rates": {"about": "Rates are by transition-state theory, from each named method's energies on r²SCAN+rVV10's structures, with a value for each temperature. The spread is the range of the methods' logarithms. rev-vdW-DF2 and optB88-vdW are close kin, so their agreement shows little. Gases are ideal, with their translation, rigid rotation, symmetry number and spin. Calculated vibrations are r²SCAN+rVV10's harmonic ones, of the whole molecule and of the surface's light atoms that it engages. A small imaginary one counts as real, and any under 50 cm⁻¹ is raised to that. Every site is taken to cover 0.2 nm², to match the calculated one, to ignore its neighbours and to trap each molecule that strikes it while it's empty. Desorption follows from that by detailed balance. “At once” marks a constant over kT/h, about 10¹³ s⁻¹, where this theory fails and no spread is given. A reaction's rate is how fast an unreacted site is converted for good, if that were its only reaction. A product can fall back until its by-product leaves, or until a further step uses it up, which is assumed to take a second. Only the time that a site spends unreacted is counted, so a rate can exceed that step's. A reaction with no barrier, whose product lies below the bound molecule, is taken straight from the gas, with no wait as that molecule, so its rate is an upper limit. An H atom that splits off an arriving molecule on a metal is assumed not to return. The rate includes the wait for a molecule, so it can't exceed the collisions, and methods that all reach that limit may still differ on the barrier. Tunnelling, other conformers and a weakly bound molecule's free gliding are left out, so the spread isn't the whole error. These are single steps on an ideal face, and not rates of growth.", "celsius": [250, 400, 550], "pressures_Pa": {"precursor": 10, "co-reactant": 100}}, "surfaces": {"Mo(110)": {"is": "bare Mo(110)", "work_function_eV": {"r²SCAN+rVV10": 4.74}}, "SnO₂": {"is": "hydroxylated rutile SnO₂(110), with 4.7 terminal OH and 4.7 bridging OH per nm²", "note": "Binding on this face changes with the number of layers. On the bare slab, split water is bound about 0.1 eV (6%) more weakly than with five or six.", "slab's_band_edges_from_the_vacuum_eV": {"r²SCAN+rVV10": {"highest_filled": -7.49, "lowest_empty": -5.2}, "HSE06-D3(BJ)": {"highest_filled": -8.39, "lowest_empty": -5.0}}}}, "precursor_on_the_clean_surfaces": {"Mo(110)": {"cell": "1.12 nm², 64 atoms before the gas, 3×3 k-points and 510 eV", "doubts": ["Some of these results are doubtful; see the notes after them."], "whole_molecule": {"held_by": "4 bonds between its Mo and the face's Mo and 8 bonds between its Cl and the face's Mo", "shortest_distances_Å": {"its Mo to the face's Mo": 2.58, "its Cl to the face's Mo": 2.41}, "its_most_stretched_bond": "Mo–Cl, by 16%", "bader_charge_of_the_bound_molecule_e": -1.8, "binding_energy_eV": {"r²SCAN+rVV10": -6.78, "rev-vdW-DF2": -6.31, "optB88-vdW": -6.23, "spread": "0.55 eV (8%)"}, "vibrations": "calculated", "desorption": {"log10_prefactor_per_second_at_400_C": 17.4, "log10_rate_constant_per_second": {"r²SCAN+rVV10": [-46.6, -32.3, -23.3], "rev-vdW-DF2": [-42.0, -28.8, -20.4], "optB88-vdW": [-41.3, -28.2, -19.9], "spread": [5.3, 4.1, 3.4]}}}, "fastest_reaction_by_r²SCAN+rVV10_at_400_C": {"equation": "MoCl₅ → MoCl₄* + Cl*", "doubts": ["Some of these results are doubtful; see the notes after them."], "sort": "scission of its Mo–Cl bond", "bader_charge_of_the_gas's_atoms_at_its_end_e": -2.19, "reaction_energy_eV": {"r²SCAN+rVV10": -7.56, "rev-vdW-DF2": -6.98, "optB88-vdW": -6.85, "spread": "0.71 eV (9%)"}, "vibrations": "calculated", "notes_on_the_results": {"doubts": ["No barrier was found on the path to its product, so its rate is an upper limit."]}}, "log10_rate_of_the_fastest_reaction_per_site_per_second": {"r²SCAN+rVV10": [4.1, 4.1, 4.0], "rev-vdW-DF2": [4.1, 4.1, 4.0], "optB88-vdW": [4.1, 4.1, 4.0], "spread": [0.0, 0.0, 0.0]}, "notes_on_the_results": {"doubts": ["The search for poses also met a reacted state (MoCl₅ → MoCl₃* + Cl* + Cl*) at about -7.7 eV in r²SCAN+rVV10, below the bound molecule and every product on the surface that is given. No path to it is given, so the molecule may be held more firmly than these values and rates suggest."]}}, "SnO₂": {"cell": "1.29 nm², 180 atoms before the gas, 1×1 k-points and 540 eV", "doubts": ["Some of these results are doubtful; see the notes after them."], "whole_molecule": {"held_by": "1 bond between its Mo and the face's O and 5 hydrogen bonds between its Cl and the face's H", "shortest_distances_Å": {"its Mo to the face's O": 1.79, "its Cl to the face's H": 1.93}, "its_most_stretched_bond": "Mo–Cl, by 10%", "bader_charge_of_the_bound_molecule_e": -0.47, "binding_energy_eV": {"r²SCAN+rVV10": -2.03, "rev-vdW-DF2": -1.68, "optB88-vdW": -1.91, "HSE06-D3(BJ)": -2.31, "spread": "0.63 eV (31%)"}, "vibrations": "calculated", "desorption": {"log10_prefactor_per_second_at_400_C": 17.7, "log10_rate_constant_per_second": {"r²SCAN+rVV10": [-0.8, 3.3, 5.9], "rev-vdW-DF2": [2.5, 5.9, 8.1], "optB88-vdW": [0.3, 4.2, 6.7], "HSE06-D3(BJ)": [-3.6, 1.2, 4.2], "spread": [6.1, 4.7, 3.9]}}}, "fastest_reaction_by_r²SCAN+rVV10_at_400_C": {"equation": "O–H* + MoCl₅ → O–MoCl₄* + HCl", "doubts": ["Some of these results are doubtful; see the notes after them."], "sort": "exchange of its Cl with the face's O–H", "lengths_at_its_top_Å": {"O–H, parting": 1.64, "H–Cl, forming": 1.33, "Mo–O, forming": 1.74}, "barrier_eV": {"r²SCAN+rVV10": 0.84, "rev-vdW-DF2": 0.77, "optB88-vdW": 0.76, "HSE06-D3(BJ)": 0.79, "spread": "0.08 eV (10%)"}, "top_eV": {"r²SCAN+rVV10": -1.19, "rev-vdW-DF2": -0.91, "optB88-vdW": -1.15, "HSE06-D3(BJ)": -1.52, "spread": "0.61 eV (51%)"}, "reaction_energy_with_the_by_product_in_the_gas_eV": {"r²SCAN+rVV10": -0.99, "rev-vdW-DF2": -0.78, "optB88-vdW": -0.95, "HSE06-D3(BJ)": -1.33, "spread": "0.55 eV (56%)"}, "desorption_barrier_of_the_by_product_eV": {"r²SCAN+rVV10": 0.3, "rev-vdW-DF2": 0.28, "optB88-vdW": 0.35, "HSE06-D3(BJ)": 0.32, "spread": "0.07 eV (23%)"}, "vibrations": "calculated", "log10_prefactor_per_second_at_400_C": 13.3, "notes_on_the_results": {"doubts": ["Its saddle is very loose, or another motion's."]}}, "log10_rate_of_the_fastest_reaction_per_site_per_second": {"r²SCAN+rVV10": [4.1, 4.1, 4.0], "rev-vdW-DF2": [4.1, 4.1, 4.0], "optB88-vdW": [4.1, 4.1, 4.0], "HSE06-D3(BJ)": [4.1, 4.1, 4.0], "spread": [0.0, 0.0, 0.0]}, "notes_on_the_results": {"doubts": ["One of the face's protons moved to, or well towards, another atom under the bound molecule. The binding includes that, and no barrier to it was searched for."]}}}, "co_reactant_on_the_clean_surface": {"Mo(110)": {"cell": "1.12 nm², 64 atoms before the gas, 3×3 k-points and 510 eV", "whole_molecule": {"held_by": "2 bonds between its H and the face's Mo", "shortest_distances_Å": {"its H to the face's Mo": 1.88}, "its_most_stretched_bond": "H–H, by 17%", "bader_charge_of_the_bound_molecule_e": -0.17, "binding_energy_eV": {"r²SCAN+rVV10": -0.5, "rev-vdW-DF2": -0.4, "optB88-vdW": -0.35, "spread": "0.15 eV (30%)"}, "vibrations": "calculated", "desorption": {"log10_prefactor_per_second_at_400_C": 14.4, "log10_rate_constant_per_second": {"r²SCAN+rVV10": [10.2, 11.2, 11.7], "rev-vdW-DF2": [11.1, 11.9, 12.3], "optB88-vdW": [11.6, 12.3, 12.6], "spread": [1.4, 1.1, 0.9]}}}, "fastest_reaction_by_r²SCAN+rVV10_at_400_C": {"equation": "H₂ → H* + H*", "doubts": ["Some of these results are doubtful; see the notes after them."], "sort": "scission of its H–H bond", "lengths_at_its_top_Å": {"H–H, parting": 1.06}, "bader_charge_of_the_gas's_atoms_at_its_end_e": -0.98, "barrier_eV": {"r²SCAN+rVV10": 0.05, "rev-vdW-DF2": 0.07, "optB88-vdW": 0.08, "spread": "0.03 eV"}, "top_eV": {"r²SCAN+rVV10": -0.45, "rev-vdW-DF2": -0.34, "optB88-vdW": -0.27, "spread": "0.18 eV (40%)"}, "reaction_energy_eV": {"r²SCAN+rVV10": -1.62, "rev-vdW-DF2": -1.41, "optB88-vdW": -1.33, "spread": "0.29 eV (18%)"}, "vibrations": "calculated", "log10_prefactor_per_second_at_400_C": 13.0, "notes_on_the_results": {"doubts": ["By r²SCAN+rVV10 at 400 °C its H could return within a second, so its rate holds only if that H is carried off."]}}, "log10_rate_of_the_fastest_reaction_per_site_per_second": {"r²SCAN+rVV10": [6.2, 6.2, 6.1], "rev-vdW-DF2": [6.2, 6.1, 6.0], "optB88-vdW": [6.2, 6.0, 5.9], "spread": [0.0, 0.2, 0.2]}}}, "comparison": {"about": "These are calculated steps on ideal slabs, and no forecast of whether or where a film grows, even where the methods agree. A rule that we built on such steps called 22 of 50 published cases of selective deposition rightly (44%), where always saying “no selectivity” gets 25. What follows comes from the same states as the rates above. The precursor's uptake is how often an empty site gains it for at least a second. Where the bound molecule stays that long, every collision is assumed to count, less any that a calculated saddle before that state turns back. Otherwise it's the collisions times the chance of its likeliest reaction that leaves its central atom there. It has a range where a product can fall back or carry that atom off, or where the whole molecule, if it ignored its neighbours, would fill most sites but leaves within a second, as the further step that uses that state up takes a second or no time. Where r²SCAN+rVV10 has a by-product leave within that second, its calculated exit is the further step, and gives no range.", "log10_of_the_precursor's_uptake_on_Mo(110)_over_that_on_SnO₂": {"r²SCAN+rVV10": [0.0, 0.0, 0.0], "rev-vdW-DF2": [0.0, 0.0, 0.1], "optB88-vdW": [0.0, 0.0, 0.0], "spread": [0.0, 0.0, 0.1]}, "at_400_C": "By r²SCAN+rVV10, on Mo(110) the precursor binds by 6.8 eV and stays, and is assumed to be taken up at every collision, which is an upper limit, as any barrier on its way in is left out. On SnO₂ the precursor is taken up by reacting (O–H* + MoCl₅ → O–MoCl₄* + HCl), at about 10^4 s⁻¹. Its calculated uptake is within tenfold on the two by all 3 methods. It's over 1 s⁻¹ on both by all 3 methods."}, "run_times": {"about": "Measured hours of all the calculations that this pair draws on, most of which other records share. A card is a GPU.", "programs": ["dft", "dft", "PET-MAD-S 1.6.0", "simple-dftd3 1.7"], "r²SCAN+rVV10": {"core_hours": 461.16}, "rev-vdW-DF2": {"core_hours": 16.09}, "optB88-vdW": {"core_hours": 25.6}, "HSE06-D3(BJ)": {"core_hours": 21.74}, "searches, and other runs": {"core_hours": 63.19, "card_hours": 0.04}}}